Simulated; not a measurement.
{"formula": "Cu2GeSiTe4", "space_group": "Fmm2", "property": "relaxed structure and formation energy", "method": {"name": "r²SCAN+rVV10", "program": "dft"}, "notes": ["A learned potential took the relaxation's first steps, and DFT finished it. No distortion of lower symmetry was looked for, except any that an order of spins or orbitals brings, so the crystal may be unstable against one.", "The values with spin–orbit coupling rest on a further run, with no atom moved. All the others leave it out.", "The hull is built from a list of measured and predicted phases of these elements, in the same method. Most of those were relaxed by a learned potential and then loosely by DFT, which in a few left the potential's cell as it was.", "In our tests the cohesive energies of 22 transition metals missed by 0.4 eV per atom on average, and a compound carries its elements' errors in proportion.", "A label such as Te1 counts that element's sites, in the structure's order.", "Our list of phases has no other structure of this formula, so none was compared.", "r²SCAN+rVV10 puts Cu's and Ag's filled d levels too high, so such a compound's gap is typically 0.6 to 1.1 eV too narrow, and can close."], "caution": "Some of these results are doubtful; see the notes after them.", "structure": {"cell": {"a": 8.264, "b": 9.548, "c": 10.984}, "sites": [["Cu", "8b", 0.25, 0.25, 0], ["Ge", "4a", 0, 0, 0.2294], ["Si", "4a", 0, 0, 0.7512], ["Te", "8c", 0, 0.2252, 0.6347], ["Te", "8d", 0.2429, 0, 0.8972]], "relaxed_in": "r²SCAN+rVV10", "before_relaxation": {"source": "a calculated one from the Alexandria database", "space_group": "Fmm2", "cell": {"a": 8.538, "b": 9.392, "c": 11.484}, "sites": [["Cu", "8b", 0.25, 0.25, 0], ["Ge", "4a", 0, 0, 0.2389], ["Si", "4a", 0, 0, 0.7505], ["Te", "8c", 0, 0.2235, 0.6255], ["Te", "8d", 0.235, 0, 0.8942]]}}, "values": {"formation_energy_eV_per_atom": 0.002, "energy_above_hull_meV_per_atom": 107, "cohesive_energy_eV_per_atom": 3.39, "band_gap_eV": 0.0, "states_at_fermi_level_per_eV_per_atom": 0.03, "unenhanced_sommerfeld_coefficient_mJ_per_K2_per_mol_of_atoms": 0.07, "density_g_per_cm3": 5.66, "volume_Å3_per_atom": 27.08, "magnetic_order": "none", "formation_energy_with_spin_orbit_eV_per_atom": 0.011, "band_gap_with_spin_orbit_eV": 0.0, "states_at_fermi_level_with_spin_orbit_per_eV_per_atom": 0.03, "dimensions_of_bonding": 3, "is_polar": true, "nearest_neighbours_Å": {"Si–Te": 2.5, "Cu–Te": 2.55, "Ge–Te": 2.81}, "neighbours": {"Cu": "4 Te (2 at 2.55 and 2 at 2.64 Å) [CuTe₄ tetrahedron, angles 100 to 129°]", "Ge": "4 Te (2 at 2.81 and 2 at 2.82 Å) [GeTe₄, with angles of 98, 104 and 137°]", "Si": "4 Te (2 at 2.50 and 2 at 2.57 Å) [SiTe₄ tetrahedron, angles 103 to 118°]", "Te1": "1 Si at 2.50 Å, 2 Cu at 2.55 Å and 1 Ge at 2.82 Å", "Te2": "1 Si at 2.57 Å, 2 Cu at 2.64 Å and 1 Ge at 2.81 Å"}, "lowest_mixture_of_other_formulas": [{"formula": "Cu3GeTe4", "space_group": "I-42m", "share_of_atoms": 0.634, "formation_energy_eV_per_atom": -0.117, "structure_is_by_analogy": true}, {"formula": "Si2Te3", "space_group": "P1", "share_of_atoms": 0.305, "formation_energy_eV_per_atom": -0.097, "structure_is_from": "our own calculations"}, {"formula": "Ge", "share_of_atoms": 0.046}, {"formula": "Cu4Si", "space_group": "P2_13", "share_of_atoms": 0.015, "formation_energy_eV_per_atom": -0.088, "structure_is_from": "our own calculations"}], "energy_above_that_mixture_meV_per_atom": 107}, "notes_on_the_results": {"notes": ["The states at the Fermi level are averaged over about 0.1 eV. Its bands overlap so little that this average may be what gives it most of them, so they and the Sommerfeld coefficient are only rough.", "Through its 4 Te, Cu shares corners with 4 Cu (Cu–Te–Cu 108 to 129°), 4 Ge and 4 Si. Through its 4 Te, Ge shares corners with 8 Cu and 4 Si. Through its 4 Te, Si shares corners with 8 Cu and 4 Ge.", "The formation energy is relative to fcc Cu, diamond Ge, diamond Si and trigonal Te.", "No lower state came from starting with parallel spins.", "It has no gap, as the valence and conduction bands overlap, by at least 0.16 eV.", "With spin–orbit coupling it has no gap, as the valence and conduction bands overlap by at least 0.14 eV. Without it there is none, as they overlap by at least 0.16 eV. The two overlaps come from different k-points, so a change in them needn't all be the coupling's."], "on_the_method": {"known_error": "On compounds with a large volume per atom in our tests, it missed measured formation enthalpies by 0.06 eV per atom and volumes by 1.7% on average. Its competing phases and elements may have used any of our builds. Put on one zero, their energies agreed within 0.13 meV per atom in nine of ten, but about one magnetic run in fifty ended in another state."}}, "run_times": {"relaxation_and_ground_state": ["The learned potential PET-MAD, first guess at the structure, which DFT may not use (8 atoms): 12 s on 4 vCPUs (AMD EPYC).", "r²SCAN+rVV10 single point, 2 runs (8 atoms): 11 s (36 k-points, spin-polarised) and 13 s (192 k-points, light settings) on 4 vCPUs (AMD EPYC).", "r²SCAN+rVV10 single point, 3 runs (8 atoms): from 10 s (432 k-points) to 19 s (192 k-points, spin-polarised, light settings) on 16 vCPUs, summing to 42 s.", "r²SCAN+rVV10 relaxation, 2 runs (8 atoms): 10 s (192 k-points, 4 steps) and 12 s (96 k-points, 8 steps) on 16 vCPUs (AMD EPYC).", "r²SCAN+rVV10 single point with band energies, 2 runs (8 atoms, 192 k-points): 15 s (bands at 193 k-points) and 80 s (bands at 622 k-points) on 16 vCPUs.", "r²SCAN+rVV10 single point with band energies (8 atoms, 192 k-points, bands at 11 k-points): 16 s on 4 vCPUs (AMD EPYC).", "r²SCAN+rVV10 single point with density of states (8 atoms, 105 k-points, 840-point k-mesh for the density of states): 25 s on 16 vCPUs (Intel Xeon).", "r²SCAN+rVV10+SOC single point with density of states (8 atoms, 105 k-points, 840-point k-mesh for the density of states): 96 s on 16 vCPUs (AMD EPYC).", "r²SCAN+rVV10+SOC single point with band energies (8 atoms, 105 k-points, bands at 9 k-points): 10 s on 16 vCPUs (AMD EPYC).", "Together these used 81 vCPU-minutes."]}}